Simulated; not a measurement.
{"formula": "Nb4V2Ge3C3", "space_group": "C2/c", "property": "relaxed structure and formation energy", "method": {"name": "r²SCAN", "program": "dft", "known_error": "On alloys and other crystals with few anions or none in our tests, it missed measured formation enthalpies by 0.05 eV per atom and volumes by 1.5% on average. Its competing phases and elements may have used any of our builds. Put on one zero, their energies agreed within 0.13 meV per atom in nine of ten, but about one magnetic run in fifty ended in another state."}, "notes": ["A learned potential took the relaxation's first steps, and DFT finished it. No distortion of lower symmetry was looked for, except any that an order of spins or orbitals brings, so the crystal may be unstable against one.", "The hull is built from a list of measured and predicted phases of these elements, in the same method. Most of those were relaxed by a learned potential and then loosely by DFT, which in a few left the potential's cell as it was.", "In our tests the cohesive energies of 22 transition metals missed by 0.4 eV per atom on average, and a compound carries its elements' errors in proportion.", "The states at the Fermi level are averaged over about 0.1 eV.", "A label such as Nb1 counts that element's sites, in the structure's order.", "The formation energy is relative to bcc Nb, bcc V, diamond Ge and graphite.", "Our list of phases has no other structure of this formula, so none was compared."], "structure": {"cell": {"a": 9.508, "b": 5.493, "c": 12.782, "beta": 104.3}, "sites": [["Nb", "8f", 0.1151, 0.0824, 0.0957], ["Nb", "8f", 0.2176, 0.0839, 0.4042], ["V", "8f", 0.0566, 0.4162, 0.9179], ["Ge", "4e", 0, 0.8821, 0.25], ["Ge", "8f", 0.1498, 0.4334, 0.2501], ["C", "4c", 0.25, 0.25, 0], ["C", "8f", 0.0811, 0.2566, 0.4999]], "relaxed_in": "r²SCAN", "before_relaxation": {"source": "a calculated one from the Open Quantum Materials Database", "space_group": "C2/c", "cell": {"a": 9.503, "b": 5.489, "c": 12.974, "beta": 104.09}, "sites": [["Nb", "8f", 0.115, 0.0816, 0.0953], ["Nb", "8f", 0.2175, 0.0838, 0.4047], ["V", "8f", 0.0572, 0.416, 0.9182], ["Ge", "4e", 0, 0.8815, 0.25], ["Ge", "8f", 0.1507, 0.4319, 0.25], ["C", "4c", 0.25, 0.25, 0], ["C", "8f", 0.0807, 0.2577, 0.5]]}}, "values": {"formation_energy_eV_per_atom": -0.561, "energy_above_hull_meV_per_atom": 20, "cohesive_energy_eV_per_atom": 6.36, "band_gap_eV": 0.0, "states_at_fermi_level_per_eV_per_atom": 0.44, "unenhanced_sommerfeld_coefficient_mJ_per_K2_per_mol_of_atoms": 1.04, "density_g_per_cm3": 7.47, "volume_Å3_per_atom": 13.48, "magnetic_order": "none", "dimensions_of_bonding": 3, "is_polar": false, "nearest_neighbours_Å": {"V–C": 2.07, "Nb–C": 2.18, "V–Ge": 2.65}, "neighbours": {"Nb1 and Nb2": "3 C at 2.18 to 2.21 Å, 3 Ge at 2.71 to 2.72 Å, 4 V at 2.87 to 3.18 Å and 5 Nb at 2.99 to 3.18 Å", "V": "3 C (2 at 2.07 and 1 at 2.09 Å), 3 Ge (2 at 2.65 and 1 at 2.66 Å), 1 V at 2.74 Å and 8 Nb (2 at 2.87, 4 at 3.17 and 2 at 3.18 Å)", "Ge1 and Ge2": "2 V at 2.65 to 2.66 Å, 4 Nb at 2.71 to 2.72 Å and 2 Ge at 2.85 Å", "C1": "2 V at 2.09 Å and 4 Nb at 2.18 Å [CV₂Nb₄ octahedron, angles 84 to 96°]", "C2": "2 V at 2.07 Å and 4 Nb (2 at 2.18 and 2 at 2.21 Å) [CV₂Nb₄ octahedron, angles 83 to 97°]"}, "lowest_mixture_of_other_formulas": [{"formula": "Nb5Ge3C", "space_group": "P6_3/mcm", "share_of_atoms": 0.333, "formation_energy_eV_per_atom": -0.606, "structure_is_from": "OQMD"}, {"formula": "V6C5", "space_group": "P3_112", "share_of_atoms": 0.306, "formation_energy_eV_per_atom": -0.662, "structure_is_from": "the Materials Project"}, {"formula": "Nb2GeC", "space_group": "P6_3/mmc", "share_of_atoms": 0.296, "formation_energy_eV_per_atom": -0.597, "structure_is_from": "the Materials Project"}, {"formula": "Ge", "share_of_atoms": 0.065}], "energy_above_that_mixture_meV_per_atom": 20}, "notes_on_the_results": {"notes": ["Through its 3 C, each Nb shares edges with 2 Nb and 1 V, and corners with 5 Nb (Nb–C–Nb 92 to 180°) and 4 V. Through its 3 C, V shares edges with 2 Nb and 1 V, and corners with 8 Nb and 1 V (V–C–V 180°). That count leaves out Ge.", "No lower state came from starting with parallel or opposed spins."]}, "run_times": {"relaxation_and_ground_state": ["The learned potential PET-OMat, first guess at the structure, which DFT may not use (24 atoms): 7 s on 4 vCPUs (AMD EPYC).", "r²SCAN single point, 12 runs: from 7 s (24 atoms, 120 k-points, light settings) to 98 s (48 atoms, 60 k-points, spin-polarised, light settings) on 16 vCPUs, summing to 6.8 min.", "r²SCAN relaxation, 2 runs (24 atoms): 19 s (120 k-points, 5 steps) and 70 s (288 k-points, 4 steps) on 16 vCPUs (Intel Xeon).", "r²SCAN single point with band energies (24 atoms, 144 k-points, bands at 219 k-points): 67 s on 16 vCPUs (Intel Xeon).", "Together these used 2.5 vCPU-hours."]}}